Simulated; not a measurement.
{"material": "monolayer HfSe₂ on IrTe₂", "family": "contacts to monolayer semiconductors", "design": {"channel": "HfSe2", "contact": "IrTe2", "face": null}, "system": "monolayer HfSe₂ on IrTe₂", "channel": "HfSe₂", "contact": "IrTe₂", "contact_structure": "1T", "contact_face": "(0001)", "method": "One unstrained sheet on a slab of the contact, relaxed in r²SCAN+rVV10 by our DFT code, with 0.1 eV of Gaussian smearing, from a structure that the learned potential PET-MAD had chosen and relaxed. The free sheet's HSE06 band edges, with spin–orbit shifts from r²SCAN in VASP, are placed by the electrostatic potential at the sheet's innermost atoms. The values are the cells' weighted mean.", "check_against_measurements": {"summary": "Against published spectra of 18 monolayers on clean conductors (such as those of Bruix et al.), hole barriers were 0.20 eV off (root mean square, and 0.64 at worst), and the change from one channel to another 0.13 eV off, while three monolayer transistors' electron barriers (Xing et al. and Liu et al.) were 0.16 to 0.63 eV under the calculated ones. The change from one contact to another is much less sure: in those spectra it was 0.23 eV off, no better than predicting no change (0.20), and in devices, mostly of thicker flakes that were calculated as one sheet, it was 0.34 eV off against 0.42, a gain that rests on one laboratory's series, with only 5 of 14 large calculated changes measured at half their size or more. One more measured contact gave no result, as its relaxation didn't settle. A later comparison, with one spectrum each of MoSSe, WSSe, PtTe₂, phosphorene, arsenene and PbI₂ (such as that of Sakano et al.), was worse: their hole barriers were 0.38 eV off (0.73 for phosphorene), and a change of channel 0.41 eV, against 0.73 for predicting none. Beyond those, only the dichalcogenides of Mo and W, PtSe₂, InSe and GaSe were compared. The other properties, the metallic compounds and most of the other contacts weren't.", "properties": {"electron barrier": {"bar": "missed, with an error of 0.23 eV in a change of contact in spectra, against 0.20 for predicting no change, though it met the bar in devices and, over all the spectra, for a change of channel", "least_change_taken_as_resolved": "0.45 eV"}, "hole barrier": {"bar": "missed, with an error of 0.23 eV in a change of contact in spectra, against 0.20 for predicting no change, though it met the bar in devices and, over all the spectra, for a change of channel", "least_change_taken_as_resolved": "0.45 eV"}}, "failed": {"a barrier's change between two contacts, against spectra": "an error in a change of 0.23 eV, against a bar of 0.40 and 0.20 for predicting no change, though it beat that against devices"}}, "limits": "This is an ideal, clean and static contact to an undoped sheet, unlike a metal that is evaporated straight onto one. The free sheet's edges are moved rigidly, which leaves out the contact's screening of the gap and the mixing of their states. Barriers read from transistors can be far lower. Only pure Fe, Co and Ni have spin, and no charge density wave is looked for. The sheet can shift one thin slab's work function by up to about 0.3 eV.", "definitions": "The electron barrier is the sheet's conduction edge less the Fermi level, and the hole barrier the Fermi level less its valence edge. The spacing is between the two facing planes of atoms. The work of separation parts the two without letting either relax.", "free_sheet": {"structure": "1T", "lattice_A": [3.754, 3.754], "ionisation_energy_eV": 5.908, "electron_affinity_eV": 4.772}, "values": {"electron_barrier_eV": 0.318, "hole_barrier_eV": 0.818, "work_function_of_slab_underside_eV": 5.119, "vacuum_level_change_on_adding_sheet_eV": -0.049, "rigid_work_of_separation_J_per_m2": 0.281, "spacing_between_outer_planes_A": 3.4}, "cells": [{"contact_thickness": "2 layers", "contact_strains": [-0.0088, -0.0088], "area_A2": 158.7, "weight": 1, "values": {"electron_barrier_eV": 0.318, "hole_barrier_eV": 0.818, "work_function_of_slab_underside_eV": 5.119, "vacuum_level_change_on_adding_sheet_eV": -0.049, "rigid_work_of_separation_J_per_m2": 0.281, "spacing_between_outer_planes_A": 3.4}, "largest_force_eV_per_A": 0.022, "structure_from_learned_potential": {"cell_A": [[-9.386, -9.754, 0.0], [3.754, -13.006, 0.0], [0.0, 0.0, 28.727]], "symbols": ["Hf", "Se", "Se", "Hf", "Se", "Se", "Hf", "Se", "Se", "Hf", "Se", "Se", "Hf", "Se", "Se", "Hf", "Se", "Se", "Hf", "Se", "Se", "Hf", "Se", "Se", "Hf", "Se", "Se", "Hf", "Se", "Se", "Hf", "Se", "Se", "Hf", "Se", "Se", "Hf", "Se", "Se", "Te", "Te", "Te", "Te", "Te", "Te", "Te", "Te", "Te", "Te", "Te", "Te", "Ir", "Ir", "Ir", "Ir", "Ir", "Ir", "Ir", "Ir", "Ir", "Ir", "Ir", "Ir", "Te", "Te", "Te", "Te", "Te", "Te", "Te", "Te", "Te", "Te", "Te", "Te", "Te", "Te", "Te", "Te", "Te", "Te", "Te", "Te", "Te", "Te", "Te", "Te", "Ir", "Ir", "Ir", "Ir", "Ir", "Ir", "Ir", "Ir", "Ir", "Ir", "Ir", "Ir", "Te", "Te", "Te", "Te", "Te", "Te", "Te", "Te", "Te", "Te", "Te", "Te"], "positions_A": [[-7.593, -34.511, 20.157], [-7.593, -32.346, 21.72], [-5.722, -33.422, 18.603], [-9.468, -31.252, 20.171], [-9.466, -29.08, 21.72], [-7.579, -30.172, 18.629], [-11.334, -27.998, 20.158], [-11.335, -25.827, 21.701], [-9.443, -26.924, 18.605], [-5.711, -31.266, 20.18], [-5.697, -29.089, 21.727], [-3.84, -30.183, 18.609], [-7.576, -28.006, 20.18], [-7.575, -25.82, 21.706], [-5.695, -26.936, 18.609], [-9.456, -24.754, 20.146], [-9.458, -22.585, 21.697], [-7.576, -23.678, 18.576], [-3.822, -28.016, 20.167], [-3.825, -25.83, 21.702], [-1.954, -26.93, 18.59], [-5.698, -24.757, 20.144], [-5.703, -22.582, 21.686], [-3.823, -23.67, 18.57], [-7.589, -21.51, 20.141], [-7.573, -19.348, 21.706], [-5.716, -20.419, 18.57], [-1.954, -24.755, 20.145], [-1.969, -22.584, 21.698], [-0.079, -23.656, 18.601], [-3.832, -21.499, 20.133], [-3.831, -19.337, 21.695], [-1.944, -20.403, 18.595], [-5.709, -18.259, 20.147], [-5.695, -16.09, 21.704], [-3.824, -17.17, 18.588], [-3.828, -15.002, 20.144], [-3.837, -12.833, 21.701], [-1.951, -13.912, 18.586], [0.002, 0.04, 15.334], [-4.727, -4.853, 15.247], [-0.966, -3.738, 15.255], [-5.618, -8.686, 15.281], [-1.869, -7.562, 15.203], [1.905, -6.427, 15.241], [-6.566, -12.425, 15.297], [-2.778, -11.385, 15.258], [0.985, -10.248, 15.266], [-3.748, -15.134, 15.316], [-0.008, -14.056, 15.292], [-4.668, -18.933, 15.303], [-8.751, -11.861, 13.89], [-4.093, -7.035, 13.864], [-0.299, -5.901, 13.863], [-4.976, -10.846, 13.861], [-1.21, -9.755, 13.862], [-6.836, -18.37, 13.87], [-5.892, -14.556, 13.849], [-2.183, -13.565, 13.838], [1.586, -12.451, 13.887], [-3.166, -17.284, 13.85], [-3.164, -3.211, 13.857], [-7.818, -8.109, 13.898], [-7.173, -10.257, 12.471], [-2.512, -5.388, 12.476], [1.274, -4.27, 12.474], [-3.419, -9.193, 12.47], [0.338, -8.086, 12.478], [-5.327, -16.729, 12.425], [-4.341, -12.966, 12.406], [-0.603, -11.917, 12.461], [3.139, -10.804, 12.48], [-1.574, -15.705, 12.412], [-1.558, -1.6, 12.465], [-6.278, -6.462, 12.471], [0.0, 0.0, 9.82], [-4.693, -4.877, 9.82], [-0.939, -3.793, 9.82], [-5.632, -8.671, 9.82], [-1.877, -7.587, 9.82], [1.877, -6.503, 9.82], [-6.57, -12.464, 9.82], [-2.816, -11.38, 9.82], [0.939, -10.296, 9.82], [-3.754, -15.174, 9.82], [0.0, -14.09, 9.82], [-4.693, -18.967, 9.82], [-8.76, -11.922, 8.437], [-4.067, -7.045, 8.437], [-0.313, -5.961, 8.437], [-5.006, -10.838, 8.437], [-1.252, -9.754, 8.437], [-6.883, -18.425, 8.437], [-5.945, -14.632, 8.437], [-2.19, -13.548, 8.437], [1.564, -12.464, 8.437], [-3.129, -17.341, 8.437], [-3.129, -3.252, 8.437], [-7.822, -8.129, 8.437], [-7.196, -10.296, 7.0], [-2.503, -5.419, 7.0], [1.252, -4.335, 7.0], [-3.442, -9.212, 7.0], [0.313, -8.129, 7.0], [-5.319, -16.799, 7.0], [-4.38, -13.006, 7.0], [-0.626, -11.922, 7.0], [3.129, -10.838, 7.0], [-1.564, -15.715, 7.0], [-1.564, -1.626, 7.0], [-6.257, -6.503, 7.0]]}, "structure_after_dft": {"cell_A": [[-9.386, -9.754, 0.0], [3.754, -13.006, 0.0], [0.0, 0.0, 28.727]], "symbols": ["Hf", "Se", "Se", "Hf", "Se", "Se", "Hf", "Se", "Se", "Hf", "Se", "Se", "Hf", "Se", "Se", "Hf", "Se", "Se", "Hf", "Se", "Se", "Hf", "Se", "Se", "Hf", "Se", "Se", "Hf", "Se", "Se", "Hf", "Se", "Se", "Hf", "Se", "Se", "Hf", "Se", "Se", "Te", "Te", "Te", "Te", "Te", "Te", "Te", "Te", "Te", "Te", "Te", "Te", "Ir", "Ir", "Ir", "Ir", "Ir", "Ir", "Ir", "Ir", "Ir", "Ir", "Ir", "Ir", "Te", "Te", "Te", "Te", "Te", "Te", "Te", "Te", "Te", "Te", "Te", "Te", "Te", "Te", "Te", "Te", "Te", "Te", "Te", "Te", "Te", "Te", "Te", "Te", "Ir", "Ir", "Ir", "Ir", "Ir", "Ir", "Ir", "Ir", "Ir", "Ir", "Ir", "Ir", "Te", "Te", "Te", "Te", "Te", "Te", "Te", "Te", "Te", "Te", "Te", "Te"], "positions_A": [[-7.588, -34.512, 20.202], [-7.596, -32.357, 21.779], [-5.725, -33.416, 18.651], [-9.466, -31.251, 20.228], [-9.474, -29.078, 21.777], [-7.578, -30.169, 18.696], [-11.336, -27.998, 20.198], [-11.334, -25.828, 21.743], [-9.432, -26.926, 18.651], [-5.707, -31.266, 20.245], [-5.689, -29.089, 21.789], [-3.846, -30.191, 18.661], [-7.574, -28.003, 20.243], [-7.57, -25.812, 21.756], [-5.694, -26.946, 18.657], [-9.454, -24.754, 20.184], [-9.454, -22.592, 21.742], [-7.574, -23.678, 18.61], [-3.818, -28.012, 20.217], [-3.82, -25.827, 21.746], [-1.956, -26.934, 18.629], [-5.695, -24.755, 20.176], [-5.699, -22.586, 21.727], [-3.822, -23.67, 18.602], [-7.584, -21.511, 20.175], [-7.566, -19.361, 21.758], [-5.716, -20.422, 18.604], [-1.949, -24.752, 20.179], [-1.976, -22.588, 21.746], [-0.078, -23.647, 18.643], [-3.83, -21.499, 20.162], [-3.831, -19.344, 21.737], [-1.935, -20.403, 18.634], [-5.706, -18.258, 20.186], [-5.688, -16.096, 21.75], [-3.824, -17.174, 18.623], [-3.826, -15.002, 20.181], [-3.838, -12.838, 21.743], [-1.95, -13.909, 18.624], [-0.008, 0.013, 15.284], [-4.742, -4.886, 15.212], [-0.994, -3.777, 15.222], [-5.617, -8.722, 15.245], [-1.875, -7.594, 15.178], [1.902, -6.444, 15.202], [-6.588, -12.457, 15.276], [-2.786, -11.421, 15.221], [0.977, -10.264, 15.228], [-3.753, -15.157, 15.256], [-0.021, -14.084, 15.256], [-4.672, -18.953, 15.27], [-8.772, -11.906, 13.89], [-4.099, -7.065, 13.849], [-0.312, -5.932, 13.846], [-4.994, -10.89, 13.85], [-1.225, -9.781, 13.842], [-6.84, -18.384, 13.856], [-5.907, -14.563, 13.822], [-2.183, -13.586, 13.799], [1.563, -12.468, 13.881], [-3.175, -17.314, 13.82], [-3.186, -3.24, 13.836], [-7.815, -8.126, 13.898], [-7.193, -10.295, 12.481], [-2.52, -5.418, 12.46], [1.261, -4.302, 12.456], [-3.441, -9.23, 12.463], [0.328, -8.122, 12.464], [-5.337, -16.749, 12.416], [-4.342, -12.997, 12.387], [-0.612, -11.944, 12.438], [3.135, -10.832, 12.485], [-1.586, -15.736, 12.394], [-1.576, -1.626, 12.469], [-6.284, -6.49, 12.453], [0.0, 0.0, 9.784], [-4.693, -4.877, 9.784], [-0.939, -3.793, 9.784], [-5.632, -8.671, 9.784], [-1.877, -7.587, 9.784], [1.877, -6.503, 9.784], [-6.57, -12.464, 9.784], [-2.816, -11.38, 9.784], [0.939, -10.296, 9.784], [-3.754, -15.174, 9.784], [0.0, -14.09, 9.784], [-4.693, -18.967, 9.784], [-8.76, -11.922, 8.405], [-4.067, -7.045, 8.405], [-0.313, -5.961, 8.405], [-5.006, -10.838, 8.405], [-1.252, -9.754, 8.405], [-6.883, -18.425, 8.405], [-5.945, -14.632, 8.405], [-2.19, -13.548, 8.405], [1.564, -12.464, 8.405], [-3.129, -17.341, 8.405], [-3.129, -3.252, 8.405], [-7.822, -8.129, 8.405], [-7.196, -10.296, 6.984], [-2.503, -5.419, 6.984], [1.252, -4.335, 6.984], [-3.442, -9.212, 6.984], [0.313, -8.129, 6.984], [-5.319, -16.799, 6.984], [-4.38, -13.006, 6.984], [-0.626, -11.922, 6.984], [3.129, -10.838, 6.984], [-1.564, -15.715, 6.984], [-1.564, -1.626, 6.984], [-6.257, -6.503, 6.984]]}}], "notes_on_the_results": {"notes": ["the contact's top layer has distorted, by up to 0.08 Å, as in a charge density wave that fits this cell or by the sheet's pull, while the slab's bottom was held flat, so the barriers and the step in the vacuum level include any change that this makes in the contact"]}, "run_times": ["starting structure from the learned potential PET-MAD (111 atoms): 36 s on 16 vCPUs (AMD EPYC).", "r²SCAN+rVV10 relaxation in our DFT code (111 atoms): 700 s on 60 vCPUs (AMD EPYC).", "r²SCAN+rVV10 single point in our DFT code (111 atoms): 384 s on 60 vCPUs (AMD EPYC).", "r²SCAN+rVV10 single points on the whole and its two parts in our DFT code (111 atoms): 571 s on 60 vCPUs (AMD EPYC)."]}